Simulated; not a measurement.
{"formula": "C26H46Si2", "space_group": "P-1", "property": "band gap under pressure", "method": {"name": "r²SCAN+rVV10, from cells of slightly less and more volume with the shape and atoms relaxed, at 0 K", "program": "dft", "known_error": "In our tests of r²SCAN on nine mostly stiff crystals without moments, the gap's dE/d ln V was on average 1.0 eV from the measured one and its dE/dP 7 meV per GPa, though a soft crystal's error per GPa can be many times that."}, "notes": ["Its molecules, chains or layers are only weakly bound to one another, so the modulus, and any slope per GPa, is rough.", "The remaining notes are on the crystal's structure and ground state.", "In a crystal of molecules, the gap in r²SCAN+rVV10 was typically 35 to 45% narrower than by G₀W₀ in our tests."], "caution": "Some of these results are doubtful; see the notes after them.", "values": {"gap_slope_with_pressure_meV_per_GPa": -23.0, "gap_slope_with_log_volume_eV": 0.23, "least_direct_gap_slope_with_log_volume_eV": 0.23, "hydrostatic_bulk_modulus_GPa": 10.2}, "structure": {"cell": {"a": 6.231, "b": 10.085, "c": 10.513, "alpha": 77.36, "beta": 76.17, "gamma": 79.13}, "sites": [["Si", "2i", 0.2068, 0.2584, 0.4173], ["C", "2i", 0.0104, 0.7183, 0.4296], ["C", "2i", 0.0383, 0.4672, 0.9343], ["C", "2i", 0.0391, 0.437, 0.1774], ["C", "2i", 0.049, 0.7881, 0.9502], ["C", "2i", 0.0774, 0.66, 0.0564], ["C", "2i", 0.1098, 0.3689, 0.2734], ["C", "2i", 0.1861, 0.1317, 0.0435], ["C", "2i", 0.3099, 0.1065, 0.904], ["C", "2i", 0.297, 0.4371, 0.8989], ["C", "2i", 0.2557, 0.0758, 0.3931], ["C", "2i", 0.3988, 0.3548, 0.7867], ["C", "2i", 0.4807, 0.2025, 0.8305], ["C", "2i", 0.4729, 0.3046, 0.4351], ["H", "2i", 0.0259, 0.6157, 0.4069], ["H", "2i", 0.0326, 0.2069, 0.6563], ["H", "2i", 0.0235, 0.6894, 0.1544], ["H", "2i", 0.1157, 0.7647, 0.8504], ["H", "2i", 0.1733, 0.7329, 0.4408], ["H", "2i", 0.1889, 0.1089, 0.8425], ["H", "2i", 0.1704, 0.0328, 0.1109], ["H", "2i", 0.1558, 0.8564, 0.9641], ["H", "2i", 0.1103, 0.0467, 0.3709], ["H", "2i", 0.2829, 0.368, 0.7197], ["H", "2i", 0.2937, 0.0065, 0.4833], ["H", "2i", 0.2865, 0.1832, 0.0845], ["H", "2i", 0.2557, 0.6233, 0.0481], ["H", "2i", 0.4013, 0.0022, 0.9127], ["H", "2i", 0.3554, 0.3854, 0.9899], ["H", "2i", 0.359, 0.536, 0.8704], ["H", "2i", 0.4519, 0.4097, 0.4522], ["H", "2i", 0.3911, 0.7063, 0.6512], ["H", "2i", 0.3987, 0.8053, 0.1063], ["H", "2i", 0.3971, 0.0592, 0.3109], ["H", "2i", 0.5244, 0.236, 0.522], ["H", "2i", 0.4233, 0.8377, 0.2582], ["H", "2i", 0.4552, 0.5997, 0.2741]], "relaxed_in": "r²SCAN+rVV10", "starting_structure": "a measured one from the Crystallography Open Database"}, "ground_state": {"method": "r²SCAN+rVV10", "program": "dft", "energy_above_hull_meV_per_atom": 115, "band_gap_eV": 5.31, "magnetic_order": "none"}, "notes_on_the_results": {"notes": ["With 2% less and more volume (steps of 0.02 in ln V), and the shape and atoms relaxed, the pressure changes by +0.22 and −0.18 GPa, which is a bulk modulus of 10.2 GPa. Each 1% of volume changes a by 0.49%, b by 0.23% and c by 0.25%, and the angles too.", "The r²SCAN+rVV10 gap changes by −5 meV when squeezed and by +4 meV when stretched, so dE/d ln V is 0.23 eV and dE/dP is −23.0 meV per GPa.", "The least direct gap changes by −5 meV when squeezed and by +4 meV when stretched, so its dE/d ln V is 0.23 eV and its dE/dP is −22.6 meV per GPa.", "A slope of under 1 eV in the volume is within the method's error, so even its sign is unsure.", "The remaining notes are on the crystal's structure and ground state.", "The crystal's relaxation moved far from the starting structure.", "Its volume ends 11% smaller and its cell's b ends 8% shorter than in the measured structure from which it began. The calculation leaves out thermal and zero-point expansion."]}, "run_times": {"this_property": ["r²SCAN+rVV10 relaxation in a fixed cell, 11 runs (74 atoms, 72 k-points): from 23 s (3 steps) to 3.8 min (7 steps) on 16 vCPUs, summing to 18 min.", "r²SCAN+rVV10 single point with band energies, 3 runs (74 atoms, bands at 39 k-points): from 24 s (18 k-points) to 31 s (24 k-points) on 16 vCPUs (Intel Xeon), summing to 79 s.", "Together these used 5.1 vCPU-hours."]}}